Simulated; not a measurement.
{"formula": "Bi2NiAlO6", "space_group": "R3", "property": "altermagnetism and spin splitting", "method": {"name": "r²SCAN+U (U = 2.4 eV on Ni)", "program": "dft", "known_error": "Its classing of a given order agreed with a second analysis for all 137 antiferromagnets in our tests, so it is as sure as the calculated order and structure."}, "notes": ["These values belong to the calculated collinear order, which may well not be the real one, and another order would have others.", "The values leave out spin–orbit coupling.", "The remaining notes are on the crystal's structure and ground state.", "In our tests on oxides of divalent Mn or Ni, the gap in r²SCAN with a U was mostly too narrow, by up to 1.8 eV.", "r²SCAN+U can choose the wrong magnetic order, or give one to a crystal that really has none."], "caution": "The crystal's structure or ground state is in some doubt; see the notes after the results.", "values": {"is_altermagnet": false, "largest_spin_moment_within_a_sphere_μB": 1.7}, "structure": {"cell": {"a": 5.437, "c": 13.772}, "sites": [["Bi", "3a", 0, 0, 0], ["Bi", "3a", 0, 0, 0.5083], ["Al", "3a", 0, 0, 0.2238], ["Ni", "3a", 0, 0, 0.7253], ["O", "9b", 0.0991, 0.3367, 0.2909], ["O", "9b", 0.0914, 0.7271, 0.797]], "relaxed_in": "r²SCAN+U (U = 2.4 eV on Ni)", "starting_structure": "a guess, made by putting other elements into a known structure and scaling its cell"}, "ground_state": {"method": "r²SCAN+U", "program": "dft", "energy_above_hull_meV_per_atom": 89, "magnetic_order": "antiferromagnetic", "kind_of_order_is_decided_in_this_method": false}, "notes_on_the_results": {"notes": ["In the calculated order, spins are opposed in 2/3 of the Ni–Ni pairs at 5.44 Å and in 1/3 at 5.56 Å. The real crystal's pattern can be another.", "It isn't an altermagnet, since a translation takes one spin's atoms to the other's, which makes the two spins' bands the same at every k-point. None of the orders that were searched is one.", "The remaining notes are on the crystal's structure and ground state.", "The magnetic order is undecided, since the states that were compared may fill their orbitals differently."]}}